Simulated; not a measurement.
{"formula": "Ru2HfIn", "space_group": "P4/mmm", "property": "Bader charges", "method": {"name": "r²SCAN, with Bader's analysis of the density", "program": "our DFT code", "known_error": "In our tests on over 100 crystals, our DFT code's and VASP's mean charges of an element differed by 0.01 e in the median, and by about 0.3 e at most, in perchlorates, where our DFT code's match a calculation with all the electrons."}, "notes": ["A Bader charge is not an oxidation state: in a salt it's usually smaller, and in an alloy it also counts how the atoms share the space.", "Our own script averages the atoms' charges, and gives any maximum of the density on a bond between two like atoms of a non-metal or metalloid to those atoms.", "Electrons between the atoms, as in an electride, count as an atom's unless the density has a maximum there.", "The values leave out spin–orbit coupling."], "values": {"mean_charges_e": {"Ru": -1.05, "Hf": 1.63, "In": 0.47}, "mean_basin_volumes_Å3": {"Ru": 19.3, "Hf": 12.5, "In": 15.5}}, "structure": {"cell": {"a": 3.23, "c": 6.375}, "sites": [["Ru", "2g", 0, 0, 0.2469], ["Hf", "1c", 0.5, 0.5, 0], ["In", "1d", 0.5, 0.5, 0.5]], "relaxed_in": "r²SCAN", "starting_structure": "a calculated one from the Alexandria database"}, "ground_state": {"method": "r²SCAN", "program": "our DFT code", "energy_above_hull_meV_per_atom": 37, "magnetic_order": "none"}, "run_times": {"this_property": ["Our DFT code, r²SCAN single point with Bader charges (4 atoms, 3,150 k-points): 26 s on 4 vCPUs (Intel Xeon)."]}}